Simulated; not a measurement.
{"formula": "Sr4OF6", "space_group": "P4_2/nmc", "property": "effective masses", "method": {"name": "r²SCAN without spin–orbit coupling or phonons, as the bare bands' conductivity masses, averaged over each edge's carriers at 300 K", "program": "The DFT code and BoltzTraP2 26.3.1", "known_error": "We have no test on bands as narrow as its holes', whose masses depend strongly on the functional, and whose real carriers often hop as small polarons, while in our tests the electrons' masses of 12 semiconductors were 8% off HSE06's."}, "notes": ["A carrier's mass is the harmonic mean over directions.", "The distance to the next band is the least at one k-point, among the states within 0.1 eV of the edge.", "A density-of-states mass gives the effective density of states at 300 K, and can lie under the conductivity mass where a band isn't parabolic.", "Values are capped at 50 mₑ. A heavier mass is only rough, and the interpolation's noise can make it far too light.", "The remaining notes are on the crystal's structure and ground state.", "The gap of a halide in r²SCAN is typically 25 to 35% too narrow, by our tests."], "caution": "Some of these results are doubtful; see the notes after them.", "structure": {"origin_choice": 2, "cell": {"a": 8.14, "c": 5.828}, "sites": [["Sr", "8g", 0.25, 0.0051, 0.046], ["O", "2a", 0.75, 0.25, 0.75], ["F", "4d", 0.25, 0.25, 0.2927], ["F", "8f", 0.5306, 0.4694, 0.25]], "relaxed_in": "r²SCAN", "starting_structure": "a calculated one from the Open Quantum Materials Database"}, "values": {"electron_mass_mₑ": 0.57, "electron_masses_by_direction_mₑ": {"in the ab plane": 0.59, "along c": 0.53}, "electron_density_of_states_mass_mₑ": 0.56, "effective_density_of_conduction_states_at_300_K_per_cm3": 1e+19, "conduction_bottom_at": "Γ", "distance_to_the_next_conduction_band_eV": 1.04, "hole_mass_mₑ": "over 50", "hole_masses_by_direction_mₑ": {"in the ab plane": "over 50", "along c": "over 50"}, "hole_density_of_states_mass_mₑ": 42, "effective_density_of_valence_states_at_300_K_per_cm3": 6.9e+21, "valence_top_at": "Γ", "distance_to_the_next_valence_band_eV": 0.0}, "ground_state": {"method": "r²SCAN", "program": "dft", "energy_above_hull_meV_per_atom": 36, "magnetic_order": "none"}, "notes_on_the_results": {"notes": ["Holes, whose edge lies at Γ: 67 mₑ in the ab plane and 230 along c, with a harmonic mean of 88. Their density-of-states mass, with all bands and valleys, is 42.5 mₑ. Two bands meet at the edge.", "A check of the slopes at some points suggests that the interpolation makes the holes about 9% too heavy."]}, "run_times": {"this_property": ["r²SCAN single point with band energies, 5 runs (22 atoms, 24 k-points): from 10 s (bands at 24 k-points) to 25 s (bands at 320 k-points) on 16 vCPUs (AMD EPYC), summing to 78 s.", "BoltzTraP2, band interpolation and Boltzmann transport (22 atoms, 7 bands, 118 irreducible k-points): 4 s on 4 vCPUs (AMD EPYC).", "Together these used 21 vCPU-minutes."]}}